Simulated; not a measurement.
{"formula": "CrCo7", "space_group": "Fm-3m", "property": "relaxed structure and formation energy", "method": {"name": "r²SCAN", "program": "dft", "known_error": "On magnetic metals in our tests, it missed measured formation enthalpies by 0.08 eV per atom and volumes by 2% on average. Its competing phases and elements may have used any of our builds. Put on one zero, their energies agreed within 0.13 meV per atom in nine of ten, but about one magnetic run in fifty ended in another state."}, "notes": ["A learned potential took the relaxation's first steps, and DFT finished it. No distortion of lower symmetry was looked for, except any that an order of spins or orbitals brings, so the crystal may be unstable against one.", "The hull is built from a list of measured and predicted phases of these elements, in the same method. Most of those were relaxed by a learned potential and then loosely by DFT, which in a few left the potential's cell as it was.", "In our tests the cohesive energies of 22 transition metals missed by 0.4 eV per atom on average, and a compound carries its elements' errors in proportion.", "The states at the Fermi level are averaged over about 0.1 eV.", "A label such as Co1 counts that element's sites, in the structure's order.", "r²SCAN puts the magnetic metals Cr, Fe and Co too low in energy beside many of their compounds, so one that has been made can seem unstable, most of all where that element is among its competing phases. In our tests, the formation energies of CoSb, Co₂P, Zr₂Co, HfCo₂, FeGe, FeSi and Cr₃Si lay about 0.1 to 0.2 eV per atom above measured ones, but those of Pt's alloys with Cr or Fe (CrPt₃, FePt, FePt₃ and Fe₃Pt) lay about as far below.", "r²SCAN can give a metal moments that are too large, or that the real one lacks, and can choose the wrong order."], "caution": "Some of these results are doubtful; see the notes after them.", "structure": {"cell": {"a": 7.078}, "sites": [["Cr", "4a", 0, 0, 0], ["Co", "4b", 0.5, 0.5, 0.5], ["Co", "24d", 0, 0.25, 0.25]], "relaxed_in": "r²SCAN", "before_relaxation": {"source": "a calculated one from the Alexandria database", "space_group": "Fm-3m", "cell": {"a": 7.05}, "sites": [["Cr", "4a", 0, 0, 0], ["Co", "4b", 0.5, 0.5, 0.5], ["Co", "24d", 0, 0.25, 0.25]]}}, "values": {"formation_energy_eV_per_atom": 0.128, "energy_above_hull_meV_per_atom": 128, "cohesive_energy_eV_per_atom": 4.44, "band_gap_eV": 0.0, "states_at_fermi_level_per_eV_per_atom": 0.94, "unenhanced_sommerfeld_coefficient_mJ_per_K2_per_mol_of_atoms": 2.22, "density_g_per_cm3": 8.7, "volume_Å3_per_atom": 11.08, "magnetic_order": "ferrimagnetic", "kind_of_order_is_decided_in_this_method": true, "net_moment_μB_per_formula_unit": 8.71, "dimensions_of_bonding": 3, "is_polar": false, "nearest_neighbours_Å": {"Co–Co": 2.5, "Cr–Co": 2.5}, "neighbours": {"Cr": "12 Co at 2.50 Å [cuboctahedron]", "Co1": "12 Co at 2.50 Å [cuboctahedron]", "Co2": "2 Cr at 2.50 Å and 10 Co at 2.50 Å [cuboctahedron]"}, "lowest_mixture_of_other_formulas": [{"formula": "Co", "share_of_atoms": 0.875}, {"formula": "Cr", "share_of_atoms": 0.125}], "energy_above_that_mixture_meV_per_atom": 128}, "notes_on_the_results": {"notes": ["The formation energy is relative to antiferromagnetic bcc Cr and ferromagnetic fcc Co (lower in r²SCAN than its usual form).", "Another structure of this formula, one from Alexandria in space group P-6m2, lies 20 meV per atom below the crystal. That structure has a formation energy of 0.108 eV per atom and 10.9 Å³ per atom, and is listed with 8 atoms in its primitive cell. On its own mesh of k-points, that structure's gap is zero in r²SCAN."]}, "run_times": {"relaxation_and_ground_state": ["The learned potential PET-OMat, first guess at the structure, which DFT may not use (8 atoms): 10 s on 4 vCPUs (AMD EPYC).", "r²SCAN single point, 21 runs (8 atoms): from 5 s (8×8×8 k-mesh, light settings) to 59 s (1,024 k-points, spin-polarised) on 4 vCPUs, summing to 6.5 min.", "r²SCAN single point, 6 runs (8 atoms, 8×8×8 k-mesh, spin-polarised, light settings): 13 to 29 s each on 16 vCPUs (Intel Xeon), summing to 1.9 min.", "r²SCAN relaxation, 2 runs (8 atoms, 432 k-points, spin-polarised): 12 s (5 steps) and 14 s (2 steps) on 4 vCPUs.", "r²SCAN relaxation (8 atoms, 432 k-points, spin-polarised, 8 steps): 16 s on 16 vCPUs (Intel Xeon).", "r²SCAN single point with band energies (8 atoms, 1,024 k-points, bands at 96 k-points, spin-polarised): 26 s on 4 vCPUs (Intel Xeon).", "Together these used 64 vCPU-minutes."]}}